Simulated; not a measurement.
{"material": "amorphous Ge₅₀Si₁₁Sn₉S₃₀", "nominal_atomic_percent": {"Ge": 50.0, "S": 30.0, "Si": 11.0, "Sn": 9.0}, "how_its_cells_were_made": "A learned potential (a NEP) cooled 6 melts of about 100 atoms (starting temperature 1200 K) at 0.7 K/ps, under 0.3 GPa, and another, PET-MAD, annealed them. VASP, in r²SCAN+rVV10 without spin, then relaxed each glass's atoms and volume at 0 K. The melts were cooled under a load, which was chosen to bring six trial glasses near their measured densities. So fast a quench leaves more disorder than a real glass has, and the composition may really crystallise or unmix.", "cells": 6, "density": {"method": "The volume that VASP's r²SCAN+rVV10 gave after the learned potential's quench.", "known_error": "It was about 4% under the measured density in 32 chalcogenide glasses and films.", "g_per_cm3": 4.23}, "thermal_conductivity": {"method": "Calculated by the harmonic theory of Allen and Feldman, in r²SCAN+rVV10 without spin, by our plane-wave PAW DFT code. That relaxed each cell's atoms again at its volume, to 0.003 eV/Å, and found its force constants by perturbation theory, at 300 eV and Γ. They were interpolated to 4×4×4 wavevectors. The long-ranged forces of the Born charges are left out in every cell, and the levels there are smeared by 0.05 eV. A mode's diffusivity sums its couplings to the others by the heat flux, and we gave that sum's delta function a Gaussian's standard deviation of 0.6 to 0.62 meV, which is four spacings of the lower half of the modes. The modes have Bose–Einstein statistics, and the structure is frozen at every temperature. Anharmonicity, the long free paths of sound waves, any electrons' heat and a film's interfaces are left out.", "known_error": "It usually reads low, and it failed its check on changes. For about 35 chalcogenide glasses and films at room temperature, it gave a median of about 0.75 of the measured value, and 0.6 to 1.15 for eight in ten. Most bulk selenides read about 0.7, as did Ge₂Sb₂Te₅, the best-measured film, while one laboratory's films and two Te-rich glasses mostly read high. It followed the changes among bulk Ge–Ga–Se glasses, but among like tellurides it did worse than assuming none. Other temperatures are unchecked, and many such glasses soften or crystallise below 600 K.", "numerical_tests": "In tests on about ten chalcogenide cells, another k-point moved the value at 300 K by up to 4%, and the recommended 500 eV by about 1% at most. Leaving out the Born charges' forces lowered it by 2 to 6%. VASP's force constants, with our own sum, gave 7% more in one cell. Twice the atoms moved GeSe₂'s by −1 ± 3%.", "at_300_k_w_per_m_k": 0.27, "its_standard_error_over_the_cells": 0.003, "by_cell_at_300_k_w_per_m_k": {"1": 0.264, "2": 0.262, "3": 0.283, "4": 0.267, "5": 0.271, "6": 0.274}, "thermal_diffusivity_at_300_k_mm2_per_s": 0.169, "by_temperature_w_per_m_k": {"100 K": 0.223, "150 K": 0.249, "200 K": 0.261, "250 K": 0.267, "300 K": 0.27, "400 K": 0.274, "500 K": 0.276, "600 K": 0.276}, "notes_on_the_results": {"cautions": ["Cell 3: Its response to a field was very uneven, or off by over 10% by the program's estimate, so it was run again without the field."]}}, "minimum_thermal_conductivity": {"method": "Cahill and Pohl's formula, for comparison, with the speeds of sound from Voigt's averages of VASP's r²SCAN+rVV10 elastic constants. For those a learned potential proposed how the ions follow a strain.", "known_error": "It reads high. For about 35 chalcogenides, the value at 300 K was a median 1.3 times the measured one, and 1.1 to 2.1 for eight in ten. Such cells' Young's moduli average about 14% under the measured ones, so the speeds are probably a little low.", "longitudinal_and_transverse_speeds_km_per_s": [4.12, 2.38], "at_300_k_w_per_m_k": 0.57, "at_high_temperature_w_per_m_k": 0.6}, "thermodynamics": {"method": "Our harmonic sums over the same r²SCAN+rVV10 modes of our DFT code, at constant volume.", "known_error": "They weren't checked against measurements. They leave out anharmonicity, expansion, the glass transition and the configurational entropy.", "heat_capacity_j_per_g_k": {"100 K": 0.236, "150 K": 0.303, "200 K": 0.341, "250 K": 0.364, "300 K": 0.378, "400 K": 0.394, "500 K": 0.402, "600 K": 0.407}, "vibrational_entropy_at_300_k_j_per_k_and_mole_of_atoms": 32.4, "zero_point_energy_mev_per_atom": 37.7}, "vibrations": {"method": "Our sums over the same harmonic r²SCAN+rVV10 modes and Allen–Feldman diffusivities of our DFT code, with the cells pooled. A participation ratio is 1 where all atoms share a mode's energy equally.", "known_error": "They weren't checked against measurements. In four cells of various glasses, VASP's wavenumbers agreed within about 5 cm⁻¹ (root mean square). So small a cell describes the lowest band poorly, and overstates a localised mode's participation ratio.", "columns": ["per cent of the modes", "their mean diffusivity in mm²/s", "per cent of the conductivity at 300 K", "their mean participation ratio at Γ"], "by_wavenumber_per_cm": {"0 to 50": [5.7, 0.524, 19.4, 0.23], "50 to 100": [21.3, 0.286, 39.4, 0.43], "100 to 150": [14.1, 0.205, 18.3, 0.41], "150 to 200": [13.3, 0.144, 11.8, 0.39], "200 to 250": [14.2, 0.087, 7.3, 0.29], "250 to 300": [13.0, 0.039, 2.9, 0.17], "300 to 350": [5.5, 0.014, 0.4, 0.07], "350 to 400": [3.8, 0.01, 0.2, 0.05], "400 to 450": [2.0, 0.005, 0.0, 0.04], "450 to 500": [3.1, 0.007, 0.1, 0.05], "500 to 550": [3.1, 0.011, 0.1, 0.05], "550 to 600": [0.8, 0.002, 0.0, 0.03]}}, "run_times": ["r²SCAN+rVV10 relaxation, perturbation theory and Allen–Feldman sums in our DFT code, 6 runs (100 atoms): 549 to 703 s each on 16 vCPUs (AMD EPYC).", "r²SCAN+rVV10 relaxation, perturbation theory with a field and Allen–Feldman sums in our DFT code (100 atoms): 746 s on 16 vCPUs (Intel Xeon)."]}